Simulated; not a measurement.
{"formula": "Sr2Mn2O5", "space_group": "Cmmm", "property": "Bader charges", "method": {"name": "r²SCAN+U (U = 1.7 eV on Mn), with Bader's analysis of the density", "program": "our DFT code", "known_error": "In our tests on over 100 crystals, our DFT code's and VASP's mean charges of an element differed by 0.01 e in the median, and by about 0.3 e at most, in perchlorates, where our DFT code's match a calculation with all the electrons."}, "notes": ["Sites are numbered by element in the order of the structure's list, and are given only where an element's atoms differ by 0.05 e or more.", "A Bader charge is not an oxidation state: in a salt it's usually smaller, and in an alloy it also counts how the atoms share the space.", "Our own script averages the atoms' charges, and gives any maximum of the density on a bond between two like atoms of a non-metal or metalloid to those atoms.", "The remaining notes are on the crystal's structure and ground state.", "In our tests on oxides, the gap in r²SCAN with a U missed measured ones by 0.5 eV on average, and was about as often too wide as too narrow.", "r²SCAN+U can choose the wrong magnetic order, or give one to a crystal that really has none."], "values": {"mean_charges_e": {"Sr": 1.6, "Mn": 1.72, "O": -1.33}, "charges_of_unlike_sites_e": {"Mn1": 1.58, "Mn2": 1.85, "O1": -1.27, "O2": -1.32, "O3": -1.36}, "mean_basin_volumes_Å3": {"Sr": 15.9, "Mn": 9.6, "O": 13.0}}, "structure": {"cell": {"a": 7.709, "b": 8.257, "c": 3.65}, "sites": [["Sr", "4e", 0.25, 0.25, 0], ["Mn", "2c", 0.5, 0, 0.5], ["Mn", "2d", 0, 0, 0.5], ["O", "2a", 0, 0, 0], ["O", "4h", 0.257, 0, 0.5], ["O", "4j", 0, 0.2732, 0.5]], "relaxed_in": "r²SCAN+U (U = 1.7 eV on Mn)", "starting_structure": "a calculated one from the Materials Project"}, "ground_state": {"method": "r²SCAN+U", "program": "our DFT code", "energy_above_hull_meV_per_atom": 66, "magnetic_order": "antiferromagnetic"}, "notes_on_the_results": {"notes": ["The remaining notes are on the crystal's structure and ground state.", "The crystal lies 66 meV per atom above another structure of this formula, a measured one (COD 1001352) in space group Pbam."]}, "run_times": {"this_property": ["Our DFT code, r²SCAN+U single point with Bader charges (18 atoms, 192 k-points, spin-polarised): 23 s on 16 vCPUs (Intel Xeon)."]}}